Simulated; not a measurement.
{"formula": "LaMgTl", "space_group": "P-62m", "property": "relaxed structure and formation energy", "method": {"name": "r²SCAN", "program": "our DFT code", "known_error": "On alloys and other crystals with few anions or none in our tests, it missed measured formation enthalpies by 0.05 eV per atom and volumes by 1.5% on average. Its competing phases and elements may have used one too. Put on one zero, their energies agreed within 0.13 meV per atom in nine of ten, but about one magnetic run in fifty ended in another state."}, "notes": ["A learned potential took the relaxation's first steps, and DFT finished it. No distortion of lower symmetry was looked for, except any that an order of spins or orbitals brings, so the crystal may be unstable against one.", "The values with spin–orbit coupling rest on a further run, with no atom moved. All the others leave it out. In our tests on six compounds, our DFT code and VASP differed by 0.01 eV per atom on average in the coupling's effect on the formation energy.", "The hull is built from a list of measured and predicted phases of these elements, in the same method. Most of those were relaxed by a learned potential and then loosely by DFT, which in a few left the potential's cell as it was.", "Without spin–orbit coupling, which lowers free atoms of Tl, Pb, Bi and Po, the cohesive energy is too high.", "A label such as Tl1 counts that element's sites, in the structure's order.", "The formation energy is relative to double hcp La, hcp Mg and hcp Tl."], "caution": "Some of these results are doubtful; see the notes after them.", "structure": {"cell": {"a": 7.854, "c": 4.826}, "sites": [["La", "3f", 0.4251, 0, 0], ["Mg", "3g", 0.7587, 0, 0.5], ["Tl", "1a", 0, 0, 0], ["Tl", "2d", "1/3", "2/3", 0.5]], "relaxed_in": "r²SCAN", "before_relaxation": {"source": "a measured one from the Crystallography Open Database", "space_group": "P-62m", "cell": {"a": 7.813, "c": 4.778}, "sites": [["La", "3f", 0.4237, 0, 0], ["Mg", "3g", 0.7552, 0, 0.5], ["Tl", "1a", 0, 0, 0], ["Tl", "2d", "1/3", "2/3", 0.5]]}}, "values": {"formation_energy_eV_per_atom": -0.483, "energy_above_hull_meV_per_atom": 0, "cohesive_energy_eV_per_atom": 3.06, "band_gap_eV": 0.0, "states_at_fermi_level_per_eV_per_atom": 0.08, "unenhanced_sommerfeld_coefficient_mJ_per_K2_per_mol_of_atoms": 0.19, "density_g_per_cm3": 7.1, "volume_Å3_per_atom": 28.65, "magnetic_order": "none", "formation_energy_with_spin_orbit_eV_per_atom": -0.528, "band_gap_with_spin_orbit_eV": 0.0, "states_at_fermi_level_with_spin_orbit_per_eV_per_atom": 0.11, "dimensions_of_bonding": 3, "is_polar": false, "nearest_neighbours_Å": {"Mg–Tl": 3.04, "La–Tl": 3.34}, "neighbours": {"La": "5 Tl (1 at 3.34 and 4 at 3.36 Å), 6 Mg (2 at 3.56 and 4 at 3.77 Å) and 4 La at 4.06 Å", "Mg": "4 Tl (2 at 3.04 and 2 at 3.07 Å), 2 Mg at 3.28 Å and 6 La (2 at 3.56 and 4 at 3.77 Å)", "Tl1": "6 Mg at 3.07 Å and 3 La at 3.34 Å", "Tl2": "3 Mg at 3.04 Å and 6 La at 3.36 Å"}, "lowest_mixture_of_other_formulas": [{"formula": "La3Mg4Tl4", "space_group": "Immm", "share_of_atoms": 0.733, "formation_energy_eV_per_atom": -0.445, "structure_is_from": "Alexandria"}, {"formula": "La5Tl3", "space_group": "I4/mcm", "share_of_atoms": 0.178, "formation_energy_eV_per_atom": -0.482, "structure_is_from": "the Materials Project"}, {"formula": "LaMg3", "space_group": "Fm-3m", "share_of_atoms": 0.089, "formation_energy_eV_per_atom": -0.152, "structure_is_from": "the Materials Project"}], "energy_above_that_mixture_meV_per_atom": -58}, "measured": ["Measured at an unlisted temperature: a = 7.813 Å and c = 4.778 Å (Zeitschrift für Naturforschung B 60, 265, 2005; COD 7222792). The relaxed volume is 2.1% larger. In the measured cell, the relaxed fractional coordinates put every atom within 0.03 Å of its measured place.", "Measured: volume 28.07 Å³/atom (diffraction)."], "notes_on_the_results": {"notes": ["The states at the Fermi level are averaged over about 0.1 eV. Its bands overlap so little that this average may be what gives it most of them, so they and the Sommerfeld coefficient are only rough.", "Learned potentials relaxed some other structures of this formula and put them higher, and DFT didn't calculate them, so one may still be lower. The nearest are in space groups P6_3/mmc and F-43m, and are estimated to lie about 35 and 305 meV per atom higher.", "The relaxed crystal is itself among the listed phases, one from the Materials Project, and the Materials Project or the COD lists a sample in its space group.", "No lower state came from starting with parallel spins.", "It has no gap, as the valence and conduction bands overlap, by at least 0.13 eV.", "With spin–orbit coupling it has no gap, as the valence and conduction bands overlap by at least 0.19 eV. Without it there is none, as they overlap by at least 0.13 eV. The two overlaps come from different k-points, so a change in them needn't all be the coupling's.", "Its bands, in r²SCAN, touch or overlap only slightly, and that functional can close a real gap."]}, "run_times": {"relaxation_and_ground_state": ["The learned potential PET-MAD, first guess at the structure, which DFT may not use (9 atoms): 13 s on 4 vCPUs (AMD EPYC).", "Our DFT code, r²SCAN single point, 5 runs (9 atoms): from 14 s (200 k-points, light settings) to 27 s (490 k-points) on 4 vCPUs (AMD EPYC), summing to 1.9 min.", "Our DFT code, r²SCAN relaxation (9 atoms, 200 k-points, 5 steps): 21 s on 4 vCPUs (AMD EPYC).", "Our DFT code, r²SCAN single point with band energies, 2 runs (9 atoms, 200 k-points): 18 s (bands at 108 k-points) and 21 s (bands at 256 k-points) on 16 vCPUs (AMD EPYC).", "Our DFT code, r²SCAN single point with band energies, 2 runs (9 atoms, 200 k-points): 17 s (bands at 30 k-points) and 22 s (bands at 14 k-points) on 4 vCPUs (AMD EPYC).", "Our DFT code, r²SCAN single point with density of states (9 atoms, 96 k-points, 768-point k-mesh for the density of states): 26 s on 4 vCPUs (AMD EPYC).", "Our DFT code, r²SCAN+SOC single point with density of states (9 atoms, 96 k-points, 768-point k-mesh for the density of states): 29 s on 16 vCPUs (AMD EPYC).", "Our DFT code, r²SCAN+SOC single point with band energies (9 atoms, 96 k-points, bands at 10 k-points): 17 s on 16 vCPUs (AMD EPYC).", "Together these used 37 vCPU-minutes."]}}